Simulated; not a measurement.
{"material": "amorphous Nb₀.₆Si₀.₄O₂.₃ on 4H-SiC", "family": "amorphous insulators on GaN and silicon carbide", "design": {"channel": "4H-SiC", "host": "Nb", "guest": "Si", "share": 0.4, "nitrogen": 0}, "what": "band alignment of amorphous Nb₀.₆Si₀.₄O₂.₃ on 4H-SiC(0001)", "method": "The line-up is the mean of 10 stacks in r²SCAN, and the insulator's edges are the median of 6 vibrating cells in dielectric-dependent PBE0. All were quenched with the learned potential PET-MAD. The channel's edges are HSE06's, with spin–orbit coupling. The code is our DFT code, but for the channel's lattice and spin–orbit shift and the permittivity, which are VASP's. The interfaces are abrupt, with no interlayer. A stack has a gap if r²SCAN gives it over 0.3 eV at its one k-point. The others are averaged in, and the barriers are unsound if they are the majority. The optical permittivity is from r²SCAN in VASP.", "check_against_measurements": {"summary": "Barriers for holes were compared with 18 photoemission values from three groups, mostly of simple oxides on GaN. A change of insulator within one group's values was 0.63 eV off, against 1.03 eV for predicting no change, but among the metal oxides alone it was hardly better than predicting no change. Barriers for electrons failed the same check (1.6 eV off, no better than no change), and oxynitrides, the interface's own dipole and the other properties are unchecked.", "properties": {"barrier for holes": {"bar": "missed, with an error in a change of 0.63 eV, where 0.5 was allowed and predicting no change gives 1.03", "least_change_taken_as_resolved": "0.65 eV"}}, "failed": {"barrier for electrons": "an error in a change of 1.63 eV, against a bar of 0.50 and 1.60 for predicting no change"}}, "known_limit": "Against 12 measured cases on GaN and SiC, ten of this method's conduction edges were within about 0.8 eV, as often high as low. MgO's was about 3 eV too low, and that of an oxide of Al and Ti 1.5 eV too high. So a change in the barrier for electrons between insulators was no better than predicting none.", "caveats": ["By our own rule, a cell is partly crystallised if its cations' strongest Bragg peak is over half a perfect crystal's. Glassy ones have 0.15 to 0.4 of it, and some lie between.", "The hybrid's gaps of these glasses can miss those of real films by about 2 eV either way. Silica's is 9.9 eV against a measured 8.9 (Afanas'ev and Stesmans, 2000), and MgO's barriers on GaN are 2.3 eV for holes and 0.1 for electrons, against a measured 1.2 and 2.8 (Supardan and colleagues, 2019)."], "percent_of_stacks_with_a_gap": 90.0, "channel_gap_ev": 3.137, "values": {"electron_barrier_ev": 0.343, "hole_barrier_ev": 2.658, "insulator_gap_ev": 6.138}, "standard_errors_of_sampling": {"electron_barrier_ev": 0.203, "hole_barrier_ev": 0.208, "insulator_gap_ev": 0.072}, "partly_crystallised_but_counted_with_the_rest": {"stacks": "0 of 10", "cells_of_the_glass": "0 of 6"}, "definitions": "The barrier for holes is the channel's valence edge less the insulator's, and that for electrons is the insulator's conduction edge less the channel's. By our own rule, the glass's valence edge passes over one filled level for every 20 anions, which in oxides usually puts it 0.2 to 0.7 eV under the highest, and with nitrogen can put it further. Its conduction edge passes over up to as many empty levels that are spread over fewer than ten atoms.", "run_times": ["r²SCAN and HSE06 on the channel's crystal in our DFT code (8 atoms): 8 s on 16 vCPUs (Intel Xeon).", "melt, quench and vibrations of the glass with PET-MAD, 6 runs (99 atoms): 994 to 1,351 s each on 4 vCPUs (Intel Xeon).", "r²SCAN relaxation of the glass in our DFT code, 6 runs (99 atoms): 236 to 1,451 s each on 16 vCPUs (AMD EPYC, Intel Xeon).", "levels of the glass in our DFT code, once with HSE06 and twice with dielectric-dependent PBE0, 6 runs (99 atoms): 234 to 504 s each on 16 vCPUs (AMD EPYC, Intel Xeon).", "melt and quench of the insulator on the channel with PET-MAD, 10 runs (279 atoms): 1,383 to 2,145 s each on 16 vCPUs (AMD EPYC).", "r²SCAN relaxation of the stack in our DFT code, 10 runs (375 atoms): 219 to 672 s each on 16 vCPUs (AMD EPYC, Intel Xeon)."]}